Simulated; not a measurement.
{"formula": "CsInPo2", "space_group": "I4/mcm", "property": "refractive index and optical absorption", "method": {"name": "r²SCAN+rVV10 by independent particles, moved to HSE06's gap, without excitons, local fields, phonons or spin–orbit coupling", "program": "dft", "known_error": "In our test on PbTe, whose gap spin–orbit coupling nearly closes, this method falsely made it a solar cell of 28% efficiency."}, "notes": ["If p, d or f levels of Po form a band edge, spin–orbit coupling mixes them, which can shrink the spread between polarisations.", "The onsets share the error of HSE06's gap. We have no test against measurement on compounds of Po or At, and in our tests on 56 of Tl, Pb or Bi, HSE06 without spin–orbit coupling missed the measured gap by 0.5 eV on average, and was usually too wide.", "The remaining notes are on the crystal's structure and ground state.", "Nearly all the compounds of Po from which the hull is built are copies of like elements' compounds, so a missing competing phase is likelier than usual.", "Without spin–orbit coupling, the gap in r²SCAN+rVV10 of a compound of Pb, Bi or Po can be far wider than the real one, as it is in PbTe and Bi₂Te₃.", "With spin–orbit coupling a gap in r²SCAN+rVV10 is usually too narrow, so it needn't be nearer the real one than the gap without."], "caution": "Some of these results are doubtful; see the notes after them.", "values": {"refractive_index_at_long_wavelengths": 2.8, "electronic_permittivity": 7.84, "refractive_index_at_589_nm": 3.66, "refractive_index_at_589_nm_by_polarisation": {"across c": 3.51, "along c": 3.95}, "birefringence_at_long_wavelengths": 0.306, "birefringence_at_589_nm": 0.434, "abbe_number": null, "onset_of_direct_absorption_at_1_per_μm_eV": 1.86, "onset_above_band_gap_eV": 0.39, "onset_of_direct_absorption_at_10_per_μm_eV": 2.24, "direct_absorption_at_589_nm_per_μm": 3.9, "efficiency_of_an_ideal_solar_cell_0.5_μm_thick_by_direct_absorption_percent": 19.1}, "structure": {"cell": {"a": 9.282, "c": 7.63}, "sites": [["Cs", "4a", 0, 0, 0.25], ["In", "4b", 0, 0.5, 0.25], ["Po", "8h", 0.1688, 0.6688, 0]], "relaxed_in": "r²SCAN+rVV10", "starting_structure": "a guess, made by putting other elements into another crystal's structure, with its cell estimated from like compounds, by learned potentials and a fit to DFT's volumes"}, "ground_state": {"method": "r²SCAN+rVV10", "program": "dft", "energy_above_hull_meV_per_atom": 0, "magnetic_order": "none"}, "notes_on_the_results": {"notes": ["Spin–orbit coupling takes much of HSE06's gap, so this spectrum, which lacks it, may be far from the real one.", "Every transition is moved up by 0.26 eV, which makes the least direct gap 1.78 eV, as in HSE06. The band gap in HSE06 is 1.47 eV, and without phonons nothing is absorbed between the two.", "The transition across r²SCAN+rVV10's least direct gap, at Γ, is allowed: its Kane energy 2|p|²/m is 4.67 eV, as a mean over polarisations (7.0 across c and 0.00 along c). That is summed over the 2 transitions within about 0.03 eV of the lowest.", "Some polarisation reaches 1 per μm at 1.82 eV, and at 2.07 eV all of them do, a spread of 0.25 eV. By axis, it is first reached at 1.82 eV across c and 2.07 eV along c.", "Up to 9 eV, the mean ε₂, smoothed by 0.1 eV, has peaks of 10 at 3.0 eV and 11 at 5.4 eV.", "Light of 589 nm lies above the direct gap, so the index there is the real part of a complex one, which we haven't tested and which can change fast with the wavelength. The mean index rises by 0.1446 from 656 to 486 nm, for an Abbe number of 18.5, which doesn't count, since the crystal absorbs at or near those wavelengths.", "Sunlight (AM1.5G) offers 30.1 mA/cm² above the band gap of 1.47 eV, of which a film 500 nm thick on a mirror, with no reflection at its front, absorbs 17.9 by direct transitions. With only the radiative loss of a perfect absorber with that gap, a film's efficiency would be 19.1%. With so indirect a gap a real film also absorbs with a phonon's help, as silicon does, and could be far more efficient.", "Spin–orbit coupling, which is left out, narrows the least direct gap by 0.78 eV, and may move the onsets by as much. The absorption at 589 nm could then be much stronger. A solar cell's efficiency could be far from this one."]}, "run_times": {"this_property": ["HSE06 single point with band energies (8 atoms, 45 k-points, bands at 6 k-points): 68 s on 16 vCPUs (Intel Xeon).", "r²SCAN+rVV10 single point with independent-particle optics, 2 runs (8 atoms, 45 k-points): 36 s (1 k-point for the optics, 19 empty bands) and 87 s (55 empty bands, k·p interpolation between the k-points) on 4 vCPUs.", "Together these used 26 vCPU-minutes."]}}